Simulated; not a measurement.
{"material": "amorphous Ge₂₆Si₁₄Te₆₀", "family": "selector and phase-change alloys", "design": {"base": "Te", "second": "Si", "second_percent": 14, "third": "Ge", "third_percent": 26, "fourth": null, "fourth_percent": 0}, "nominal_atomic_percent": {"Ge": 26.0, "Si": 14.0, "Te": 60.0}, "method": "One cell of this glass, which learned potentials quenched from the melt and DFT then relaxed. One cell's values scatter about the glass's. The melts were cooled under a load, which was chosen to bring six trial glasses near their measured densities. So fast a quench leaves more disorder than a real glass has, and the composition may really crystallise or unmix. VASP then calculated the cells in r²SCAN+rVV10 at one k-point, without spin. A cell counts as relaxed if no force is over 0.15 eV/Å. A learned potential proposes how the ions follow a strain or a field, and directions in which it slides are pinned. That can leave one cell's modulus a fifth too high. The moduli are Voigt's averages, an upper bound. Neighbours are counted within 0.4 Å of the sum of their covalent radii but not across four-membered rings, and their means are over the atoms. The mean bond length averages each kind of bond's median. The formation energy is from the elements' crystals and molecules, whose runs had their own cutoff and k-meshes, with no correction. The electrons' responses are plain r²SCAN's. The spectrum is of independent electrons on a finer mesh, with the empty bands raised by HSE06's shift. Tauc's line is fitted where α is 100,000 to 400,000 per cm. The index is at 1550 nm, from that spectrum alone. The index leaves out the defects' absorption, below the Tauc gap or under 0.25 eV in r²SCAN. A nearly gapless cell's index can be a fifth from the others'.", "check_against_measurements": {"summary": "Against measurements on chalcogenide films and glasses, this method's mean error, and its root-mean-square error in a change, were: density 3% low and 4% (32 cases, and 1 with no value); Young's modulus 14% low and 20% (32 cases); index 7% high and 11% (18 cases); dielectric constant κ 4% high and 24% (8 cases, and 2 with no value); Tauc gap 22% low and 29% (27 cases). Over amorphous materials of all sorts, they were 1% high and 2% for 50 bond lengths, and 1% high and 13% for 53 coordination numbers. Between like materials the Tauc gap did no better than predicting no change. There were too few cases to judge dielectric constant κ. No formation energy or thermal conductivity was compared.", "properties": {"density": {"bar": "met", "least_change_taken_as_resolved": "10%"}, "Young's modulus": {"bar": "missed, with an error in a change of 20%, against a bar of 13% and 44% for predicting no change", "least_change_taken_as_resolved": "22%"}, "refractive index": {"bar": "missed, with an error in a change of 11%, against a bar of 3.5% and 22% for predicting no change", "least_change_taken_as_resolved": "13%"}, "mean bond length": {"bar": "missed, with an error in a change of 2.7% among films, against a bar of 2% and 22% for predicting no change", "least_change_taken_as_resolved": "4%"}, "mean coordination number": {"bar": "missed, with an error in a change of 13% (15% among films), against a bar of 10% and 69% for predicting no change", "least_change_taken_as_resolved": "17%"}}, "failed": {"Tauc gap, between like materials": "an error in a change of 29%, against a bar of 9% and 24% for predicting no change"}}, "atoms_in_the_cell": {"Ge": 26, "Si": 14, "Te": 60}, "density_g_per_cm3": 4.82, "youngs_modulus_gpa": 18.314, "mean_coordination": 2.78, "mean_bond_length_angstrom": 2.605, "formation_energy_ev_per_atom": 0.046, "static_dielectric_constant": 14.643, "refractive_index": 3.564, "tauc_gap_ev": 0.657, "bulk_modulus_gpa": 15.08, "shear_modulus_gpa": 7.057, "electronic_dielectric_constant": 10.722, "hse06_gap_between_levels_at_gamma_ev": 1.039, "failures": [], "structure_from_the_learned_potential": {"cubic_cell_side_angstrom": 14.941, "positions_angstrom": {"Ge": [[6.913, 0.256, 14.226], [1.147, 11.019, 3.539], [3.138, 7.503, 5.145], [14.825, 6.68, 4.43], [5.241, 6.898, 13.849], [3.882, 5.189, 12.415], [6.277, 12.424, 10.73], [1.696, 8.114, 13.984], [4.88, 6.923, 10.399], [11.191, 8.59, 5.936], [11.175, 7.23, 2.182], [6.459, 14.749, 11.768], [9.701, 4.651, 9.243], [9.252, 8.6, 2.94], [14.492, 9.081, 10.781], [2.125, 3.031, 3.474], [5.858, 4.471, 4.627], [5.89, 2.017, 4.803], [12.609, 0.506, 13.058], [14.567, 13.403, 7.736], [13.45, 3.695, 8.791], [3.311, 12.832, 13.099], [8.877, 7.563, 14.267], [3.519, 9.786, 9.362], [4.013, 2.788, 13.039], [6.945, 10.975, 12.598]], "Si": [[9.359, 3.296, 0.298], [10.11, 11.98, 4.746], [7.013, 3.571, 7.834], [12.636, 11.993, 11.858], [9.487, 13.412, 10.967], [13.689, 13.298, 3.98], [0.942, 0.484, 14.271], [12.023, 7.223, 7.724], [4.4, 10.786, 5.359], [12.101, 4.962, 2.027], [8.992, 3.235, 2.651], [0.45, 1.381, 6.317], [1.768, 5.515, 11.065], [14.913, 12.349, 11.704]], "Te": [[2.905, 14.33, 0.359], [5.164, 11.303, 14.57], [8.701, 8.11, 5.413], [6.02, 8.865, 8.94], [5.792, 1.435, 7.338], [1.563, 2.875, 13.991], [7.627, 12.149, 4.358], [9.963, 7.249, 9.161], [11.315, 3.226, 3.653], [3.862, 0.979, 3.713], [0.293, 14.87, 11.833], [1.928, 14.654, 7.464], [3.408, 12.224, 3.516], [14.892, 0.6, 3.938], [5.921, 5.647, 6.898], [11.84, 13.703, 10.17], [11.646, 4.174, 14.632], [9.396, 3.437, 6.983], [14.56, 5.281, 2.103], [8.356, 11.972, 9.272], [11.343, 14.169, 4.33], [8.573, 0.814, 10.71], [12.655, 5.035, 6.657], [7.317, 4.226, 10.265], [1.545, 3.595, 6.063], [14.5, 11.507, 5.613], [13.176, 1.391, 7.603], [14.915, 6.667, 12.441], [5.431, 8.723, 4.372], [12.243, 12.996, 14.113], [3.809, 8.752, 12.354], [2.597, 6.676, 9.004], [1.595, 8.462, 3.02], [0.606, 11.522, 9.434], [7.621, 5.279, 2.934], [2.979, 5.857, 14.916], [14.435, 12.129, 1.851], [11.649, 3.711, 10.677], [11.9, 9.684, 11.31], [7.898, 4.996, 14.001], [7.793, 8.534, 12.033], [9.465, 0.865, 14.56], [4.097, 12.537, 9.444], [6.458, 13.34, 1.096], [0.736, 3.36, 10.169], [10.433, 10.926, 2.501], [11.127, 11.039, 6.864], [7.337, 8.61, 1.181], [5.968, 12.271, 6.683], [3.808, 5.202, 3.269], [9.107, 12.315, 13.283], [12.828, 8.517, 3.804], [13.805, 1.051, 0.567], [14.313, 7.924, 8.371], [8.003, 1.071, 3.513], [1.146, 11.208, 13.56], [2.537, 9.93, 6.772], [11.394, 8.262, 14.748], [5.719, 2.464, 0.051], [4.282, 1.064, 11.092]]}}, "structure_relaxed_by_dft": {"cubic_cell_side_angstrom": 15.072, "positions_angstrom": {"Ge": [[7.072, 0.349, 14.222], [1.074, 11.087, 3.608], [3.131, 7.525, 5.114], [14.91, 6.661, 4.638], [5.341, 8.43, 14.171], [3.908, 5.131, 12.011], [6.35, 12.448, 10.846], [1.895, 7.991, 14.148], [4.498, 7.138, 10.566], [11.309, 8.622, 6.11], [11.329, 7.238, 2.292], [6.578, 14.804, 11.807], [9.723, 4.66, 9.33], [9.445, 8.623, 3.088], [14.723, 9.097, 10.978], [1.991, 3.028, 3.519], [5.742, 4.527, 4.545], [5.821, 2.055, 4.752], [12.896, 0.561, 13.097], [14.748, 13.486, 7.973], [13.457, 3.641, 8.834], [3.368, 12.899, 13.281], [8.987, 7.642, 14.615], [3.531, 9.979, 9.282], [4.178, 2.783, 12.849], [7.005, 11.205, 12.863]], "Si": [[9.449, 3.432, 0.224], [10.185, 12.021, 4.818], [6.971, 3.676, 7.824], [12.851, 12.102, 12.03], [9.604, 13.393, 11.032], [13.75, 13.413, 4.18], [1.096, 0.65, 14.324], [12.096, 7.267, 7.925], [4.43, 10.88, 5.289], [12.198, 4.961, 2.117], [8.985, 3.277, 2.569], [0.382, 1.349, 6.4], [1.635, 5.41, 11.032], [0.082, 12.405, 11.937]], "Te": [[3.015, 14.553, 0.296], [5.312, 11.605, 14.928], [8.904, 7.923, 5.517], [6.009, 8.711, 9.173], [5.798, 1.515, 7.311], [1.773, 3.049, 13.945], [7.728, 12.127, 4.306], [10.083, 7.266, 9.446], [11.272, 3.208, 3.647], [3.803, 0.995, 3.69], [0.441, 14.939, 11.93], [1.919, 14.822, 7.593], [3.359, 12.282, 3.446], [14.922, 0.601, 4.023], [5.822, 5.724, 6.837], [11.994, 13.716, 10.276], [11.789, 4.246, 14.81], [9.362, 3.654, 6.97], [14.669, 5.215, 2.334], [8.453, 11.832, 9.432], [11.382, 14.24, 4.536], [8.692, 0.656, 10.637], [12.625, 5.082, 6.765], [7.321, 4.193, 10.291], [1.46, 3.589, 6.137], [14.685, 11.654, 5.811], [13.229, 1.322, 7.678], [0.084, 6.579, 12.674], [5.408, 8.791, 4.321], [12.374, 13.233, 14.226], [3.552, 9.089, 12.203], [2.489, 6.635, 8.996], [1.444, 8.478, 3.083], [0.692, 11.539, 9.646], [7.563, 5.301, 2.861], [3.973, 6.042, 14.473], [14.438, 12.286, 2.011], [11.65, 3.554, 10.711], [12.133, 9.758, 11.548], [8.026, 5.173, 14.07], [7.589, 8.569, 12.476], [9.605, 1.026, 14.527], [4.234, 12.604, 9.428], [6.667, 13.758, 1.15], [0.628, 3.255, 10.163], [10.659, 10.937, 2.614], [11.145, 11.089, 6.972], [7.477, 8.718, 1.406], [6.051, 12.347, 6.581], [3.623, 5.254, 3.21], [9.32, 12.41, 13.413], [12.955, 8.53, 3.972], [14.083, 1.204, 0.477], [14.402, 7.886, 8.575], [7.982, 1.124, 3.471], [1.149, 11.256, 13.869], [2.559, 10.044, 6.743], [11.534, 8.298, 14.952], [5.829, 2.56, 14.849], [4.313, 0.85, 11.132]]}}, "run_times": ["melt and quench on a learned NEP in LAMMPS, and an anneal on PET-MAD-S 1.6, 6 runs (100 atoms): 813 to 1,019 s each on 4 vCPUs (AMD EPYC).", "r²SCAN+rVV10 relaxation in VASP, 6 runs (100 atoms): 563 to 2,220 s each on 16 vCPUs (AMD EPYC, Intel Xeon).", "r²SCAN response to a field in VASP, 3 runs (100 atoms): 2,262 to 3,234 s each on 16 vCPUs (AMD EPYC, Intel Xeon).", "r²SCAN+rVV10 force constants in VASP, 3 runs (100 atoms): 664 to 1,184 s each on 16 vCPUs (AMD EPYC).", "r²SCAN+rVV10 elastic constants in VASP, 6 runs (100 atoms): 836 to 1,252 s each on 16 vCPUs (AMD EPYC, Intel Xeon).", "HSE06 levels in VASP, 4 runs (100 atoms): 110 to 237 s each on 16 vCPUs (AMD EPYC, Intel Xeon).", "r²SCAN optical spectrum in VASP, 4 runs (100 atoms): 447 to 585 s each on 16 vCPUs (AMD EPYC).", "r²SCAN response to a field in VASP, with no result: 95 s on 16 vCPUs (AMD EPYC)."]}